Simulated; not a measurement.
{"series": "Reduction of Mo(VI) with 1 × L, at a net charge of 0, to Mo(V), with no proton", "what_changes": "the ligand L", "about": "These values are gathered from the members' own records, and the series may have further members that aren't given here. A pair of members is compared in the methods that have both. The methods disagree on it if two put it in opposite orders, each by more than any stated margin, and it's otherwise too close to tell if one is within that margin. Signs are counted likewise. A percentage is null where the mean size is within the margin. Agreement between methods doesn't show that they're right.", "quantities": [{"quantity": "standard potential against the hydrogen electrode, in V, with 12 outer waters", "methods_and_checks": ["Single points in def2-TZVPD and SMD water, with any CCSD(T) in a local approximation (DLPNO) and near its basis limit, on B3LYP-D4's structures and vibrations of the lowest forms that a learned potential proposed, at 25 °C. Any CCSD(T) has ωB97M-V's outer waters. All methods share their arrangements, which scatter by about 6 kJ/mol a solute, so small differences between members may be chance. Against 76 potentials that were measured, or follow from measured constants, ωB97M-V's values with 12 outer waters were 0.20 V off on average (34% of their mean size), with a mean error of +0.12. The other methods' average misses were: PBE0-D3(BJ) 0.19, r²SCAN-D4 0.31, CCSD(T) 0.08 (on 12). Between like-charged cases that differ only in the ion or the ligand, the 104 changes were off by 35% of their measured mean size, and 96% of the 83 of 0.2 V or more had the right sign. Within one oxidation state, the 46 changes were off by 14% of their measured mean size, and 100% of the 35 of 0.2 V or more had the right sign. The check of ωB97M-V, whose marks were 0.3 V, 50% and 85%, was passed."], "members": [{"member": "chloride", "note": "[MoO₂Cl(OH)(H₂O)₂] + e⁻ ⇌ [MoOCl(OH)₃(H₂O)]⁻.", "ωB97M-V": 0.12, "PBE0-D3(BJ)": 0.01, "r²SCAN-D4": -0.31}, {"member": "fluoride", "note": "[MoO₂F(OH)(H₂O)₂] + e⁻ ⇌ [MoOF(OH)₃(H₂O)]⁻.", "ωB97M-V": 0.06, "PBE0-D3(BJ)": -0.07, "r²SCAN-D4": -0.39}], "agreement": {"margin": 0.05, "all methods": {"on_each_member's_sign": {"agree": 0, "disagree": 2}, "on_each_pair's_order": {"agree": 1, "disagree": 0}}, "PBE0-D3(BJ) against ωB97M-V": {"on_each_member's_sign": {"agree": 0, "disagree": 1, "too_close_to_tell": 1}, "on_each_pair's_order": {"agree": 1, "disagree": 0}, "mean_difference": -0.12, "mean_absolute_difference_as_percent_of_the_mean_size": 133.3, "mean_absolute_difference_in_changes_between_members_as_percent_of_their_mean_size": 33.3}, "r²SCAN-D4 against ωB97M-V": {"on_each_member's_sign": {"agree": 0, "disagree": 2}, "on_each_pair's_order": {"agree": 1, "disagree": 0}, "mean_difference": -0.44, "mean_absolute_difference_as_percent_of_the_mean_size": 488.9, "mean_absolute_difference_in_changes_between_members_as_percent_of_their_mean_size": 33.3}}}, {"quantity": "standard potential against the hydrogen electrode, in V, with no outer waters", "methods_and_checks": ["Single points in def2-TZVPD and SMD water, with any CCSD(T) in a local approximation (DLPNO) and near its basis limit, on B3LYP-D4's structures and vibrations of the lowest forms that a learned potential proposed, at 25 °C. Each species' form was chosen by ωB97M-V, allowing for outer waters, and so needn't be its lowest without them, or in another method. Against 76 potentials that were measured, or follow from measured constants, ωB97M-V's values with no outer waters were 0.47 V off on average (83% of their mean size), with a mean error of +0.43. The other methods' average misses were: PBE0-D3(BJ) 0.36, r²SCAN-D4 0.27, LC-ωPBE-D3(BJ) 0.44, CCSD(T) 0.29 (on 12). Between like-charged cases that differ only in the ion or the ligand, the 104 changes were off by 29% of their measured mean size, and 99% of the 83 of 0.2 V or more had the right sign. Within one oxidation state, the 46 changes were off by 18% of their measured mean size, and 100% of the 35 of 0.2 V or more had the right sign. The check of ωB97M-V, whose marks were 0.3 V, 50% and 85%, was missed."], "members": [{"member": "chloride", "note": "[MoO₂Cl(OH)(H₂O)₂] + e⁻ ⇌ [MoOCl(OH)₃(H₂O)]⁻.", "ωB97M-V": 0.32, "PBE0-D3(BJ)": 0.05, "r²SCAN-D4": -0.23, "LC-ωPBE-D3(BJ)": 0.24}, {"member": "fluoride", "note": "[MoO₂F(OH)(H₂O)₂] + e⁻ ⇌ [MoOF(OH)₃(H₂O)]⁻.", "ωB97M-V": 0.09, "PBE0-D3(BJ)": -0.18, "r²SCAN-D4": -0.48, "LC-ωPBE-D3(BJ)": 0.02}], "agreement": {"margin": 0.05, "all methods": {"on_each_member's_sign": {"agree": 0, "disagree": 2}, "on_each_pair's_order": {"agree": 1, "disagree": 0}}, "PBE0-D3(BJ) against ωB97M-V": {"on_each_member's_sign": {"agree": 0, "disagree": 1, "too_close_to_tell": 1}, "on_each_pair's_order": {"agree": 1, "disagree": 0}, "mean_difference": -0.27, "mean_absolute_difference_as_percent_of_the_mean_size": 131.7, "mean_absolute_difference_in_changes_between_members_as_percent_of_their_mean_size": 0.0}, "r²SCAN-D4 against ωB97M-V": {"on_each_member's_sign": {"agree": 0, "disagree": 2}, "on_each_pair's_order": {"agree": 1, "disagree": 0}, "mean_difference": -0.56, "mean_absolute_difference_as_percent_of_the_mean_size": 273.2, "mean_absolute_difference_in_changes_between_members_as_percent_of_their_mean_size": 8.7}, "LC-ωPBE-D3(BJ) against ωB97M-V": {"on_each_member's_sign": {"agree": 1, "disagree": 0, "too_close_to_tell": 1}, "on_each_pair's_order": {"agree": 1, "disagree": 0}, "mean_difference": -0.075, "mean_absolute_difference_as_percent_of_the_mean_size": 36.6, "mean_absolute_difference_in_changes_between_members_as_percent_of_their_mean_size": 4.3}}}]}